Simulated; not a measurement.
{"formula": "Eu3Rh8B6", "space_group": "Fmmm", "property": "Bader charges", "method": {"name": "r²SCAN, with Bader's analysis of the density", "program": "our DFT code", "known_error": "In our tests on over 100 crystals, our DFT code's and VASP's mean charges of an element differed by 0.01 e in the median, and by about 0.3 e at most, in perchlorates, where our DFT code's match a calculation with all the electrons."}, "notes": ["Sites are numbered by element in the order of the structure's list, and are given only where an element's atoms differ by 0.05 e or more.", "A Bader charge is not an oxidation state: in a salt it's usually smaller, and in an alloy it also counts how the atoms share the space.", "Our own script averages the atoms' charges, and gives any maximum of the density on a bond between two like atoms of a non-metal or metalloid to those atoms.", "Electrons between the atoms, as in an electride, count as an atom's unless the density has a maximum there.", "The remaining notes are on the crystal's structure and ground state.", "r²SCAN puts Eu's filled 4f levels too high, which narrows the gap of a compound of divalent Eu or closes it, and its volume can be 5% too small. It also binds trivalent Eu too weakly, by about 0.6 eV for each Eu atom beyond its usual error, in our test against measurement.", "r²SCAN can choose the wrong magnetic order in a metal."], "structure": {"cell": {"a": 5.534, "b": 9.857, "c": 17.089}, "sites": [["Eu", "4a", 0, 0, 0], ["Eu", "8i", 0, 0, 0.1815], ["Rh", "8f", 0.25, 0.25, 0.25], ["Rh", "8i", 0, 0, 0.4131], ["Rh", "16j", 0.25, 0.25, 0.0848], ["B", "8h", 0, 0.334, 0], ["B", "16m", 0, 0.1617, 0.3293]], "relaxed_in": "r²SCAN", "starting_structure": "a measured one from the Crystallography Open Database"}, "values": {"mean_charges_e": {"Eu": 1.37, "Rh": -0.44, "B": -0.1}, "charges_of_unlike_sites_e": {"Rh1": -0.53, "Rh2": -0.48, "Rh3": -0.37}, "mean_basin_volumes_Å3": {"Eu": 17.3, "Rh": 16.4, "B": 8.4}}, "ground_state": {"method": "r²SCAN", "program": "our DFT code", "energy_above_hull_meV_per_atom": 0, "magnetic_order": "ferromagnetic"}, "run_times": {"this_property": ["Our DFT code, r²SCAN single point with Bader charges (17 atoms, 480 k-points, spin-polarised): 2.2 min on 16 vCPUs (AMD EPYC)."]}}